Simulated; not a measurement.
{"formula": "Co8Ge2B3", "space_group": "Pmmn", "property": "orbital make-up of the electronic states", "method": {"name": "r²SCAN, with Löwdin's projections of the states", "program": "our DFT code", "known_error": "In our tests on 61 crystals, our DFT code and VASP agreed within 0.05 eV on a centre and 1 point on a share nine times in ten, but another choice of orbitals often changes a share by 10 to 60% of itself, and typically moves a centre by 0.1 eV, or by 0.3 for an early metal's d and 0.7 for a metal's p."}, "notes": ["Our DFT code projects the states on free atoms' orbitals, made orthogonal by Löwdin's method, and our own script averages over energy, so counts and shares are approximate.", "A shell's centre is the mean energy of the middle 80% of its filled states, over all its element's atoms, and its marks are the means around their 10% and 90% points. Its count includes its share of the bonds, so a formally empty shell has one too.", "Energies are from the Fermi level, and states are counted down to −12 eV, or −17 for Ge 4s, Ge 4p and B 2p. A shell may have gaps between its marks, so its centre is a mean and needn't be a level. Weight in a distant band can pull a mark far out, and the centre too.", "Densities of states are of both spins, and are converged to about 5%, except beside narrow peaks and in dips. Those at the Fermi level are averaged over about 0.1 eV, so beside a steep edge they take in its tail.", "The rest of the states lies in shells that aren't named, such as most elements' outer s, or in no orbital, as between the atoms. Most metals' empty p shells aren't projected on, so their neighbours' counts and shares take in part of that weight.", "The remaining notes are on the crystal's structure and ground state.", "r²SCAN puts the magnetic metals Cr, Fe and Co too low in energy beside many of their compounds, so one that has been made can seem unstable, most of all where that element is among its competing phases.", "r²SCAN can give a metal moments that are too large, or that the real one lacks, and can choose the wrong order."], "caution": "The crystal's structure or ground state is in some doubt; see the notes after the results.", "structure": {"origin_choice": 2, "cell": {"a": 2.848, "b": 14.964, "c": 6.008}, "sites": [["Co", "2a", 0.25, 0.25, 0.0427], ["Co", "2b", 0.25, 0.75, 0.3031], ["Co", "4e", 0.25, 0.0233, 0.2193], ["Co", "4e", 0.25, 0.1082, 0.6239], ["Co", "4e", 0.25, 0.6662, 0.6781], ["Ge", "4e", 0.25, 0.6165, 0.0452], ["B", "2a", 0.25, 0.25, 0.4483], ["B", "4e", 0.25, 0.5322, 0.5465]], "relaxed_in": "r²SCAN", "starting_structure": "a guess, made by putting other elements into another crystal's structure, and relaxing or resizing it with learned potentials"}, "values": {"filled_shells": {"Co 3d": {"electrons_per_atom": 7.8, "centre_eV": -2.49, "lower_mark_eV": -5.0, "upper_mark_eV": -0.7}, "Ge 4s": {"electrons_per_atom": 1.4, "centre_eV": -9.99, "lower_mark_eV": -12.1, "upper_mark_eV": -5.0}, "Ge 4p": {"electrons_per_atom": 3.1, "centre_eV": -4.75, "lower_mark_eV": -8.2, "upper_mark_eV": -2.0}, "B 2p": {"electrons_per_atom": 2.7, "centre_eV": -5.46, "lower_mark_eV": -9.5, "upper_mark_eV": -2.4}}, "states_at_the_fermi_level_per_eV_per_atom": 0.44, "mean_states_per_eV_per_atom_in_ranges_from_the_fermi_level": {"−1.5 to 0 eV": 1.01, "−0.3 to 0 eV": 0.66, "0 to 0.3 eV": 0.63, "0 to 1.5 eV": 0.57}, "shares_at_the_fermi_level_percent": {"Co 3d": 87, "B 2p": 5, "Ge 4p": 4, "Ge 4s": 1, "the rest": 4}, "states_at_the_fermi_level_per_eV_per_atom_of_its_element": {"Co 3d": 0.62, "Ge 4s": 0.038, "Ge 4p": 0.1, "B 2p": 0.089}}, "ground_state": {"method": "r²SCAN", "program": "our DFT code", "energy_above_hull_meV_per_atom": 69, "magnetic_order": "antiferromagnetic", "kind_of_order_is_decided_in_this_method": false}, "notes_on_the_results": {"notes": ["Within 1.5 eV of the Fermi level the density of states, per eV and atom and averaged over about 0.1 eV, is highest (1.47) at −1.30 eV. Within 1.5 eV of the Fermi level it is lowest (0.37) at the upper end of that range.", "The remaining notes are on the crystal's structure and ground state.", "The magnetic order is undecided, since the lowest states are too close to rank with confidence."]}, "run_times": {"this_property": ["Our DFT code, r²SCAN single point with density of states (26 atoms, 216 k-points, 1,265-point k-mesh for the density of states, spin-polarised): 7.7 min on 16 vCPUs (AMD EPYC)."]}}